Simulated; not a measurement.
{"formula": "Ba2Mg3F10", "space_group": "C2/m", "property": "Seebeck coefficient against doping and temperature", "of": {"carriers": "holes"}, "method": {"name": "Boltzmann equation at a constant relaxation time, on HSE06's bands with spin–orbit coupling, as our own script fitted them to its levels and r²SCAN's", "program": "The DFT code and BoltzTraP2 26.3.1", "known_error": "In our only tests with gaps over 1 eV in r²SCAN, on three oxides and TiCoSb, whose gaps reach 2.2 eV, it fell short of all 14 measured coefficients, typically by a third. Our checks add no k-points between the lines that a note describes, so a value can occasionally be off by several times what they show, above all where many bands cross near an edge, as in a supercell."}, "notes": ["Each mass is that of one parabolic band with as many holes and the same conductivity or Seebeck coefficient.", "The values without an axis are for grains of all orientations side by side. In so low a symmetry the axes are the conductivity's principal ones, which are found anew at each doping and temperature.", "While one sign of carrier conducts, the coefficient depends on how the relaxation time changes with energy, and not on its length. The second set of values has scattering in proportion to the density of states, which in doped crystals missed measurements by more, nearly always falling short, and sometimes had the wrong sign.", "Doping only moves the Fermi level in the static crystal's bands, which is crude at 10²¹ per cm³. Phonon drag and polarons are left out, and whether the crystal can be so doped or so heated isn't calculated.", "The remaining notes are on the crystal's structure and ground state.", "The gap of a halide in r²SCAN is typically 25 to 35% too narrow, by our tests."], "caution": "Some of these results are doubtful; see the notes after them.", "values": {"net_doping_per_cm3": [1e+18, 1e+19, 1e+20, 1e+21], "seebeck_coefficient_microvolt_per_K": {"300 K": [735, 537, 339, 146], "600 K": [820, 622, 424, 229], "900 K": [875, 677, 479, 283]}, "seebeck_coefficient_with_scattering_by_density_of_states_microvolt_per_K": {"300 K": [683, 485, 288, 99], "600 K": [780, 581, 383, 190], "900 K": [842, 644, 446, 252]}, "seebeck_coefficient_by_axis_microvolt_per_K": {"best conducting": {"300 K": [745, 546, 348, 152], "600 K": [806, 607, 409, 210], "900 K": [848, 650, 452, 254]}, "second": {"300 K": [714, 516, 318, 130], "600 K": [836, 637, 440, 252], "900 K": [902, 704, 506, 312]}, "third": {"300 K": [740, 542, 344, 151], "600 K": [850, 651, 454, 260], "900 K": [912, 714, 516, 321]}}, "conductivity_over_relaxation_time_1e18_per_ohm_m_s": {"300 K": [0.0015, 0.015, 0.15, 1.2], "600 K": [0.00072, 0.0072, 0.071, 0.64], "900 K": [0.0005, 0.005, 0.05, 0.47]}, "conductivity_over_relaxation_time_by_axis_1e18_per_ohm_m_s": {"best conducting": {"300 K": [0.0028, 0.028, 0.27, 2.2], "600 K": [0.0013, 0.013, 0.12, 1.1], "900 K": [0.00079, 0.0079, 0.079, 0.73]}, "second": {"300 K": [0.0013, 0.013, 0.13, 0.89], "600 K": [0.00058, 0.0058, 0.057, 0.52], "900 K": [0.00045, 0.0045, 0.045, 0.43]}, "third": {"300 K": [0.00057, 0.0057, 0.056, 0.44], "600 K": [0.00031, 0.003, 0.03, 0.28], "900 K": [0.00025, 0.0025, 0.025, 0.24]}}, "fermi_level_below_the_valence_band_top_eV": {"300 K": [-0.18, -0.12, -0.06, 0.01], "600 K": [-0.41, -0.29, -0.17, -0.05], "900 K": [-0.66, -0.49, -0.31, -0.12]}, "conductivity_mass_in_electron_masses": {"300 K": [18, 18, 19, 24], "600 K": [39, 39, 40, 44], "900 K": [57, 57, 57, 60]}, "seebeck_mass_in_electron_masses": {"300 K": [6.5, 6.5, 6.5, 5.9], "600 K": [6.3, 6.3, 6.3, 6.1], "900 K": [6.4, 6.4, 6.4, 6.4]}, "highest_power_factor_over_relaxation_time_1e10_W_per_m_K2_s": {"300 K": 2.8, "600 K": 3.3, "900 K": 3.8}, "doping_at_that_power_factor_per_cm3": {"300 K": 5e+20, "600 K": 1e+21, "900 K": 1e+21}, "seebeck_coefficient_at_that_power_factor_microvolt_per_K": {"300 K": 196, "600 K": 229, "900 K": 283}, "gap_of_these_bands_eV": 9.47}, "structure": {"cell": {"a": 18.487, "b": 5.931, "c": 7.783, "beta": 112}, "sites": [["Ba", "4i", 0.1143, 0, 0.7203], ["Ba", "4i", 0.2172, 0, 0.3154], ["Mg", "4g", 0, 0.2465, 0], ["Mg", "4i", 0.3227, 0, 0.984], ["Mg", "4i", 0.4262, 0, 0.5456], ["F", "4e", 0.25, 0.25, 0], ["F", "4h", 0, 0.2805, 0.5], ["F", "4i", 0.0168, 0, 0.1801], ["F", "4i", 0.2634, 0, 0.7195], ["F", "4i", 0.3664, 0, 0.2566], ["F", "4i", 0.4781, 0, 0.8179], ["F", "8j", 0.1107, 0.2473, 0.0263], ["F", "8j", 0.148, 0.262, 0.4736]], "relaxed_in": "r²SCAN", "starting_structure": "a calculated one from the Materials Project"}, "ground_state": {"method": "r²SCAN", "program": "dft", "energy_above_hull_meV_per_atom": 0, "magnetic_order": "none"}, "notes_on_the_results": {"notes": ["The holes are so heavy that they may hop rather than move in bands, which the calculation assumes.", "The bands are r²SCAN's, corrected by a fit to HSE06's own levels at 34 k-points. Near the edges the fit misses a point that is left out of it by about 2 meV, on average.", "The bands have a gap of 9.47 eV, against a gap of 8.20 eV in r²SCAN with spin–orbit coupling.", "Within 0.3 eV of their top, the valence bands have maxima at Γ (one valley), at the zone-boundary point k = (1, 0, −0.5) (one valley, 0.01 eV lower), at Γ (one valley, 0.05 eV lower), at Γ (one valley, 0.13 eV lower) and further off at other points. Here k is in the reciprocal axes of the conventional cell. Valleys with a barrier of under 15 meV between them count as one. Where two bands cross, the interpolation can make the crossing look like a valley.", "The sums count the calculated bands' states within 1.2 eV of the band edges, with BoltzTraP2's limit on the Fermi function's argument (fd._FD_XMAX) set to 60. For the second set, our script finds the mean squared velocity at each energy in bins of 0.005 meV, on up to eight randomly shifted k-meshes.", "BoltzTraP2 interpolated the bands from 405 k-points that symmetry leaves distinct, and misses further points near the edges by about 1 meV. The crystal's lattice planes lie up to 8.6 Å apart, so each k-point near a band edge was put on a line of 16 across the zone, at right angles to those planes. As a check, the sums were repeated with lines of half as many, and with a Fourier series that is smoother from one line to the next, each time with other random shifts. That changes the given tables of Seebeck coefficients and conductivities by 4% or less, with a coefficient's size taken as at least 86 μV/K and at most 500.", "The highest power factor is sought among the dopings of 10¹⁷ to 10²¹ per cm³ that give the coefficient the carriers' own sign, and leave the Fermi level within 0.5 eV of the gap. At 600 and 900 K it is still rising at one of those limits."]}, "run_times": {"this_property": ["r²SCAN+SOC single point with band energies, 5 runs (30 atoms, 24 k-points): from 20 s (bands at 4 k-points) to 67 s (bands at 36 k-points) on 16 vCPUs (AMD EPYC), summing to 4.1 min.", "Gaussian-process model of a hybrid's correction to the bands, 3 runs: 2 s each on 4 vCPUs (AMD EPYC), summing to 6 s.", "HSE06+SOC single point with band energies, 4 runs (30 atoms, 9 k-points, light settings): from 85 s to 98 s (both of those: bands at 6 k-points) on 32 vCPUs, summing to 6.2 min.", "r²SCAN+SOC single point with band energies, 5 runs (30 atoms, 24 k-points, bands at 60 k-points): 69 s to 3.6 min each on 16 vCPUs (Intel Xeon), summing to 9.6 min.", "BoltzTraP2, band interpolation and Boltzmann transport, 3 runs (30 atoms, 34 bands): from 67 s to 73 s (both of those: 405 irreducible k-points) on 4 vCPUs (AMD EPYC), summing to 3.5 min.", "BoltzTraP2, band interpolation and search for valleys (30 atoms, 34 bands, 111 irreducible k-points): 4 s on 4 vCPUs (AMD EPYC).", "Together these used 7.2 vCPU-hours."]}}